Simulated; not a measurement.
{"formula": "Ni3CoS4", "space_group": "P-43m", "property": "electric field gradients and quadrupole couplings", "method": {"name": "r²SCAN", "program": "our DFT code", "known_error": "In our tests on 74 crystals, none a known magnet or with a U, 83 quadrupole couplings lay typically 10% from the measured ones, but small ones can be far off, and in four salts with nearly degenerate d orbitals Fe's Mössbauer splittings were mostly 1.6 to 3 times too large."}, "notes": ["The gradients are for atoms at rest. Vzz is the tensor's principal value of largest size. A coupling is the size of eQVzz/h, for the isotope's tabulated quadrupole moment Q (Stone, IAEA, INDC(NDS)-0833, 2021).", "The gradient at Ni is less sure than the known error says. In our repeats of gradients over 0.3 × 10²¹ V/m² that passed our other checks, our DFT code's and VASP's sizes differed by over a quarter at 17 of 48 sites of Ni and 12 of 44 of Ir, against 4% of all others.", "The gradients are those of the magnetic state, whose order, uneven filling of the orbitals or slight distortion can give a site a gradient or an asymmetry that the structure's symmetry forbids. Where it makes a site's atoms differ, the largest is given. An NQR line leaves out the hyperfine field of that order, which would split it.", "The remaining notes are on the crystal's structure and ground state.", "Without a U, r²SCAN can turn an insulating sulfide or selenide with moments into a metal, as r²SCAN did GaV₄S₈ in our tests, though most such metals had no gap in HSE06 either.", "r²SCAN can give a metal moments that are too large, or that the real one lacks, and can choose the wrong order."], "caution": "Some of these results are doubtful; see the notes after them.", "values": {"sites": {"Ni": {"Vzz_1e21_V_per_m2": -0.43, "asymmetry": 0.0, "isotope": "61Ni", "quadrupole_coupling_size_MHz": 1.68, "highest_NQR_line_MHz": 0.842}, "Co": {"Vzz_1e21_V_per_m2": 0.0}, "S": {"Vzz_1e21_V_per_m2": 2.0, "asymmetry": 0.0, "Vzz_axis": "along ⟨111⟩ (towards a neighbouring Co)", "isotope": "33S", "quadrupole_coupling_size_MHz": 3.36, "highest_NQR_line_MHz": 1.68}}}, "structure": {"cell": {"a": 5.086}, "sites": [["Ni", "3c", 0, 0.5, 0.5], ["Co", "1b", 0.5, 0.5, 0.5], ["S", "4e", 0.2523, 0.2523, 0.2523]], "relaxed_in": "r²SCAN", "starting_structure": "a calculated one from the Alexandria database"}, "ground_state": {"method": "r²SCAN", "program": "our DFT code", "energy_above_hull_meV_per_atom": 80, "magnetic_order": "ferromagnetic"}, "notes_on_the_results": {"notes": ["Among the atoms of S, Vzz lies along 4 different directions.", "By Löwdin's projections, S's p orbital along the axis of Vzz holds 1.49 electrons, and the two across it 1.54 each on average. These counts move charge from anions to cations, so they compare only between sites with like neighbours, and to about 0.03 electron. In our tests an imbalance of under 0.2 electron followed the gradient poorly.", "At Ni, a coarser mesh of k-points may change the gradient by up to a quarter, or by 0.04 × 10²¹ V/m² where it is small."]}, "run_times": {"this_property": ["Our DFT code, r²SCAN single point with electric field gradients (8 atoms, 3,456 k-points, spin-polarised): 59 s on 16 vCPUs (AMD EPYC).", "Our DFT code, r²SCAN single point with electric field gradients (8 atoms, 1,458 k-points, spin-polarised): 1.7 min on 4 vCPUs (AMD EPYC).", "Our DFT code, r²SCAN single point (8 atoms, 1,024 k-points, spin-polarised): 76 s on 4 vCPUs (AMD EPYC).", "Together these used 28 vCPU-minutes."]}}